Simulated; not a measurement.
{"formula": "YZr8", "space_group": "I4/mmm", "property": "optical response and colour of a metal", "method": {"name": "r²SCAN", "program": "dft", "known_error": "In our tests on 21 metals, its reflectance near 633 nm missed the measured one by 4 percentage points in the median, but by 19 to 28 in copper, TiN and AuAl₂, and in an earlier test by 38 in VN."}, "notes": ["The spectrum is that of independent particles, without local fields or spin–orbit coupling. The free electrons' damping isn't calculated, but taken as 0.1 eV. The transitions between bands are smeared by 0.1 eV, and their lifetimes, which would smooth peaks and dips, are left out.", "A reflectance is a flat surface's at normal incidence, and the colour is that of its mirror reflection in daylight. They and ε are means over polarisations. The film is free-standing and has that mean ε, and the sunlight is AM1.5G. The sphere is far smaller than the wavelength, and a value for a range is a mean over photon energy. The dip is the lowest clear local minimum from 390 to 750 nm, and its place is only rough.", "The lowest plasmon is taken as the first energy at which ε₁ rises through zero with an ε₂ under 2, or under 5 if that zero is sharp. The strongest peak of energy loss can lie far higher."], "values": {"unscreened_plasma_energy_of_free_electrons_eV": 4.5, "least_unscreened_plasma_energy_over_polarisations_eV": 4.28, "polarisation_of_plasmon_and_onset": "along c", "lowest_plasmon_eV": 7.94, "interband_onset_eV": null, "reflectance_percent": {"450 nm": 52, "550 nm": 53, "633 nm": 59, "650 nm": 60}, "permittivity_at_633_nm": {"ε1": -5.8, "ε2": 17}, "dip_in_reflectance": {"wavelength_nm": 460, "reflectance_percent": 52}, "interband_ε2": {"0.5 eV": 61, "0.75 eV": 39, "1 eV": 33, "1.25 eV": 30, "1.5 eV": 24, "2 eV": 17, "3 eV": 15, "5 eV": 6.3}, "plasmonic_quality_−ε1/ε2_at_633_nm": 0.34, "colour_CIELAB": {"L*": 79, "a*": 2, "b*": 2, "C*": 3}, "sunlight_absorbed_by_an_opaque_piece_percent": 36, "daylight_through_a_10_nm_film_percent": 26, "width_of_hyperbolic_range_eV": 0.0, "absorption_of_a_small_sphere_in_water_um2_per_um3": {"400 to 700 nm": 16, "700 to 1350 nm": 4.9}, "mean_interband_ε2_from_800_to_2500_nm": 35}, "structure": {"cell": {"a": 9.768, "c": 4.556}, "sites": [["Y", "2a", 0, 0, 0], ["Zr", "8h", 0.3279, 0.3279, 0], ["Zr", "8i", 0.3371, 0, 0]], "relaxed_in": "r²SCAN", "starting_structure": "a calculated one from the Alexandria database"}, "ground_state": {"method": "r²SCAN", "program": "dft", "energy_above_hull_meV_per_atom": 113, "magnetic_order": "none"}, "notes_on_the_results": {"notes": ["The free electrons' plasma energy is 4.50 eV (4.3 across c and 4.9 along c). The plasmon is given for light polarised along c, where the crystal conducts best. With the transitions between bands, the lowest plasmon lies at 7.94 eV, where that polarisation's ε₁ rises through zero and ε₂, with the free electrons' part, is 1.6. By axis, the lowest plasmons are: 7.93 eV across c and 7.94 eV along c.", "For light polarised along c, the ε₂ of the transitions between bands is already over 1 at 0.3 eV, the lowest energy that is looked at, so no onset is given. A clear window, in which it stays under 1 just above the plasmon, is looked for only where the plasmon lies under 5 eV.", "At 633 nm, depending on the polarisation, it reflects 58% across c and 60% along c, a contrast of 2 points.", "The absorption of a small sphere of it in water has no strong, clear peak between 0.5 and 5 eV, but rises to 76 μm² per μm³ by 5 eV. The sphere's plasmon needs ε₁ near −3.5 and a small ε₂."]}, "run_times": {"this_property": ["r²SCAN single point with independent-particle optics (9 atoms, 320 k-points, 80-point k-mesh for the optics, 163 bands, k·p interpolation between the k-points): 91 s on 4 vCPUs (AMD EPYC)."]}}